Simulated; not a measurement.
{"formula": "ScFeGe", "space_group": "P-62m", "property": "electric field gradients and quadrupole couplings", "method": {"name": "r²SCAN", "program": "dft", "known_error": "In our tests on 74 crystals, none a known magnet or with a U, 83 quadrupole couplings lay typically 10% from the measured ones, but small ones can be far off, and in four salts with nearly degenerate d orbitals Fe's Mössbauer splittings were mostly 1.6 to 3 times too large."}, "notes": ["The gradients are for atoms at rest. Vzz is the tensor's principal value of largest size. A coupling is the size of eQVzz/h, for the isotope's tabulated quadrupole moment Q (Stone, IAEA, INDC(NDS)-0833, 2021). A site's number counts its element's sites in the structure's order.", "The remaining notes are on the crystal's structure and ground state.", "r²SCAN puts the magnetic metals Cr, Fe and Co too low in energy beside many of their compounds, so one that has been made can seem unstable, most of all where that element is among its competing phases.", "r²SCAN can give a metal moments that are too large, or that the real one lacks, and can choose the wrong order."], "caution": "Some of these results are doubtful; see the notes after them.", "structure": {"cell": {"a": 6.511, "c": 4.009}, "sites": [["Sc", "3f", 0.4221, 0, 0], ["Fe", "3g", 0.7786, 0, 0.5], ["Ge", "1a", 0, 0, 0], ["Ge", "2d", "1/3", "2/3", 0.5]], "relaxed_in": "r²SCAN", "starting_structure": "a calculated one from the Materials Project"}, "values": {"sites": {"Sc": {"Vzz_1e21_V_per_m2": 0.52, "asymmetry": 0.76, "isotope": "45Sc", "quadrupole_coupling_size_MHz": 2.77, "highest_NQR_line_MHz": 0.557}, "Fe": {"Vzz_1e21_V_per_m2": -2.9, "asymmetry": 0.65}, "Ge1": {"Vzz_1e21_V_per_m2": -5.97, "asymmetry": 0.05, "isotope": "73Ge", "quadrupole_coupling_size_MHz": 28.3, "highest_NQR_line_MHz": 4.72}, "Ge2": {"Vzz_1e21_V_per_m2": -3.94, "asymmetry": 0.09, "isotope": "73Ge", "quadrupole_coupling_size_MHz": 18.7, "highest_NQR_line_MHz": 3.11}}}, "ground_state": {"method": "r²SCAN", "program": "dft", "energy_above_hull_meV_per_atom": 23, "magnetic_order": "antiferromagnetic"}, "notes_on_the_results": {"notes": ["At Fe, Ge1 and Ge2, a coarser mesh of k-points may change the gradient by up to a quarter, or by 0.04 × 10²¹ V/m² where it is small.", "The gradients are those of the magnetic state, whose order, uneven filling of the orbitals or slight distortion can give a site a gradient or an asymmetry that the structure's symmetry forbids. Where it makes a site's atoms differ, the largest is given. Vzz runs from +0.22 to +0.52 at Sc and from −2.90 to +2.52 at Fe. An NQR line leaves out the hyperfine field of that order, which would split it.", "The remaining notes are on the crystal's structure and ground state.", "Learned potentials relaxed some other structures of this formula and put them higher, and DFT didn't calculate them, so one may still be lower.", "In its magnetic order, a distortion shifts atoms by up to 0.01 Å, which is averaged out in the structure that is given."]}, "run_times": {"this_property": ["r²SCAN single point with electric field gradients, 2 runs (18 atoms, spin-polarised): 40 s (360 k-points) and 96 s (640 k-points) on 16 vCPUs (AMD EPYC)."]}}